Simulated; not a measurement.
{"formula": "WMoSe4", "space_group": "P-6m2", "property": "point defect", "of": {"defect": "W on Mo's site"}, "method": {"name": "r²SCAN+rVV10 supercell at one k-point, searched from several starting structures in PBEsol, corrected for its size, and set against HSE06's band edges", "program": "VASP 6.6.1, with our DFT code for the band edges and the permittivity, and pydefect 0.10.1 for the correction", "known_error": "This sort of defect wasn't checked systematically, but donors' levels deeper than 0.1 eV were 0.4 eV from measured ones on average, and anion vacancies' 0.6 eV; formation energies were 0.5 eV off for Schottky and Frenkel pairs, nearly all in halides, and a like calculation of neutral oxygen vacancies was 0.8 eV off."}, "notes": ["Charges from +2 to −2 were calculated, in a supercell of 54 atoms whose images lie 9.9 Å apart. There, at one mean-value k-point, away from Γ, VASP relaxed 13 defect structures with PBEsol, and then, with r²SCAN+rVV10, the best at each charge that the defect held. A relaxation stops, often at its first step in the second functional, once it is predicted to gain under 4 meV more in the first or 8 meV in the second, and that gain is counted. One that runs out of steps may have up to 50 meV left. The size correction (after Kumagai and Oba) uses a static permittivity of 6.6 to 15.5 by axis.", "Where W has a partly filled d or f shell, its levels are less sure, since r²SCAN misplaces such a shell.", "An electron that might trap itself beside it wasn't sought. Only the nearest neighbours are listed, so longer bonds may be left out."], "caution": "The crystal's structure or ground state is in some doubt; see the notes after the results.", "values": {"host_band_gap_eV": 1.42, "stable_charges": [0], "transition_levels": [], "formation_energy_with_fermi_level_at_valence_band_top_eV": {"0": 0.02}, "formation_energy_with_fermi_level_in_mid_gap_eV": 0.02, "growth_for_these_energies": {"favours_the_defect": "most", "chemical_potentials_from_elements_at_0_K_eV": {"W": 0.0, "Mo": -0.41}, "in_equilibrium_with": ["solid W₂MoSe₆ from our own calculations"]}}, "structure": {"cell": {"a": 3.305, "c": 13.125}, "sites": [["W", "1a", 0, 0, 0], ["Mo", "1d", "1/3", "2/3", 0.5], ["Se", "2h", "1/3", "2/3", 0.1267], ["Se", "2i", "2/3", "1/3", 0.3737]], "relaxed_in": "r²SCAN+rVV10", "starting_structure": "a calculated one from the Open Quantum Materials Database"}, "ground_state": {"method": "r²SCAN+rVV10", "program": "our DFT code", "energy_above_hull_meV_per_atom": 3, "magnetic_order": "none"}, "notes_on_the_results": {"notes": ["Aligned by the mean electrostatic potential, HSE06's valence-band top lies 0.20 eV below r²SCAN+rVV10's, and its conduction-band bottom 0.19 eV above r²SCAN+rVV10's, whose gap is 1.03 eV with the supercell's settings. These values leave out spin–orbit coupling, which narrows the ground state's gap by 0.07 eV. Unless it is said below, a deep level stays put while those edges move, so its depth changes by that edge's shift.", "The defect is neutral at every Fermi level, with no level in the gap.", "At a charge of 0, it has 6 Se at 2.53 Å, where Mo had 6 Se at 2.53 Å.", "These energies put the crystal 3 meV per atom above its competing phases of other formulas, which is within the functional's error, so it is taken as level with them, which narrows the chemical potentials' range or fixes them.", "The remaining notes are on the crystal's structure and ground state.", "The crystal's relaxation began in space group Amm2 with 6 atoms in the primitive cell, and ended within 0.03 Å of the higher symmetry of space group P-6m2.", "At its size, the gap in r²SCAN+rVV10 is typically 20 to 40% too narrow, by our tests, and can be under half the real one."]}, "run_times": {"this_property": ["Our DFT code, r²SCAN single point, 2 runs (6 atoms): 6 s (96 k-points) and 13 s (363 k-points) on 4 vCPUs (AMD EPYC).", "Our DFT code, r²SCAN single point with band energies, 4 runs (6 atoms): from 12 s (96 k-points, bands at 131 k-points) to 16 s (96 k-points, bands at 56 k-points) on 4 vCPUs (AMD EPYC), summing to 55 s.", "Our DFT code, HSE06 single point with band energies (6 atoms, 128 k-points, bands at 4 k-points): 72 s on 16 vCPUs (AMD EPYC).", "Our DFT code, r²SCAN DFPT Γ-point phonons, permittivity and Born charges with their ground state (6 atoms, 200 k-points, further k-points of its own for the field's response): 44 s on 16 vCPUs (AMD EPYC).", "pydefect, finite-size charge corrections, 12 runs: 2 to 3 s each on 4 vCPUs (Intel Xeon), summing to 28 s.", "Its runs, timed or not, include those on the perfect crystal, and any on an element, but not those behind its hull of competing phases."]}}